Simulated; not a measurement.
{"formula": "Na3ZnF6", "space_group": "P2_1/c", "property": "Bader charges", "method": {"name": "r²SCAN, with Bader's analysis of the density", "program": "our DFT code", "known_error": "In our tests on over 100 crystals, our DFT code's and VASP's mean charges of an element differed by 0.01 e in the median, and by about 0.3 e at most, in perchlorates, where our DFT code's match a calculation with all the electrons."}, "notes": ["Sites are numbered by element in the order of the structure's list, and are given only where an element's atoms differ by 0.05 e or more.", "A Bader charge is not an oxidation state: in a salt it's usually smaller, and in an alloy it also counts how the atoms share the space.", "Our own script averages the atoms' charges, and gives any maximum of the density on a bond between two like atoms of a non-metal or metalloid to those atoms.", "The remaining notes are on the crystal's structure and ground state.", "r²SCAN can choose the wrong magnetic order, or give one to a crystal that really has none."], "caution": "The crystal's structure or ground state is in some doubt; see the notes after the results.", "values": {"mean_charges_e": {"Na": 0.91, "Zn": 1.73, "F": -0.74}, "charges_of_unlike_sites_e": {"F1": -0.68, "F2": -0.8, "F3": -0.75}, "mean_basin_volumes_Å3": {"Na": 8.1, "Zn": 7.3, "F": 15.1}}, "structure": {"cell": {"a": 5.389, "b": 5.756, "c": 9.538, "beta": 124.43}, "sites": [["Na", "2a", 0, 0, 0], ["Na", "4e", 0.2261, 0.0681, 0.7492], ["Zn", "2d", 0.5, 0, 0.5], ["F", "4e", 0.1667, 0.1741, 0.4479], ["F", "4e", 0.2445, 0.7149, 0.422], ["F", "4e", 0.3966, 0.0576, 0.2718]], "relaxed_in": "r²SCAN", "starting_structure": "a calculated one from the Alexandria database"}, "ground_state": {"method": "r²SCAN", "program": "our DFT code", "energy_above_hull_meV_per_atom": 0, "magnetic_order": "ferromagnetic", "kind_of_order_is_decided_in_this_method": false}, "notes_on_the_results": {"notes": ["The remaining notes are on the crystal's structure and ground state.", "The magnetic order is undecided, since the lowest states are too close to rank with confidence.", "In r²SCAN, a gap as narrow as this crystal's is often half the real one, or less."]}, "run_times": {"this_property": ["Our DFT code, r²SCAN single point with Bader charges (20 atoms, 448 k-points, spin-polarised): 2.4 min on 16 vCPUs (Intel Xeon)."]}}